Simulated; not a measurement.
{"what": "The least recoil energy that knocks F off a surface, as in sputtering and in the ion step of plasma atomic layer etching", "surface": "Si(110), with one H on each top Si atom, then modified (H replaced by F: 12 in the cell, or 9.6 per nm²)", "kick": "It's given to the F atom, along the outward normal.", "series": "Other records change the material, its ending, the modifier, its coverage, the kicked atoms or the angle.", "method": "Born–Oppenheimer molecular dynamics in plane-wave PAW DFT, with r²SCAN in VASP, a cutoff of 400 eV and no dipole correction. It has a shifted 2×2 mesh, Gaussian smearing of 0.08 eV, whose free energy it follows, and the PAW files F, H and Si.", "search": "The kicked atoms are given one common velocity, and the rest start still, at 0 K. Velocity Verlet moves them on VASP's forces, with no thermostat and a time step that keeps each move under about 0.1 Å. As bonds stretch, the electrons are solved again from spin-polarised starts, and a lower state is taken. A trial near the threshold then goes back to about where that state became the lower. The energy that it still gains is added to the outward motion of the kicked atoms and their ligands. A trial ends once the leading atom has turned back, or has come clear, with whatever it carries, by 2.5 Å more than the covalent radii's sum and at least 4 Å, or by 0.8 Å less once it's over the whole slab and pulled by under 0.2 eV/Å. One that does neither in 1.6 ps or 700 steps, or that nears the slab's next image, counts as not leaving. One that is clear counts as leaving if it has energy to spare. That is its kinetic energy along the normal, less the binding that remains and the numerical drift of the total energy, of which a hot molecule, or one with atoms that weren't kicked, is charged only its rise's share. The binding comes from the slab and the fragment calculated apart, each neutral and as it stands. Kicks are tried until one that takes it off and one that doesn't lie within 6%. That assumes that a stronger kick never does less, which can fail where the atom runs into others or can take them with it. Where that seemed likely, a weaker kick was tried too.", "limits": "This is one site and one direction, and counts only the first flight. What leaves is taken to be neutral, and the electrons stay in their lowest state that was found. Their total spin is free to change, which a real flight may be too quick for, and would then cost more. There are no vibrations, which would spread the threshold, and no spin–orbit coupling, which would lower it for a heavy open-shell atom. It isn't the ion energy at which sputtering begins, since an ion passes on only part of its energy, and that has to be turned outwards.", "check_against_measurements": "Three thresholds in r²SCAN were checked against electron-beam damage. A threshold's largest part is the energy to free an atom, which was checked by 24 elements' cohesive energies, without zero-point or spin–orbit terms. In r²SCAN those are a mean of 0.36 eV (6%) off, and the differences between elements 0.51 eV (25%), of which 94% have the right sign. The three thresholds meet the marks that were set beforehand, but those differences miss theirs, of 20%, so a comparison between elemental solids is rough. Its bonds to other elements weren't checked.", "slab": "F₁₂H₁₂Si₆₀, over 125 Å². The slab was cut from the bulk crystal, with 5 atomic layers and an H-capped back. The lowest layer and its H are held. The modified layer is the lowest, in r²SCAN+rVV10 in our DFT code, of those that learned potentials proposed after 20,108 trial structures. A plasma leaves a layer that is less ordered, and often thicker. Its lattice is r²SCAN+rVV10's, from our DFT code. Its free atoms were relaxed in r²SCAN in VASP, to a largest force of 0.03 eV/Å.", "threshold_in_r²SCAN": {"eV": 7.05, "between_eV": [6.861, 7.238], "found": "as the middle of those two kicks, to within 2.7%", "the_F_leaves_just_above_it_as": "F", "ratio_to_the_frozen_removal_energy": 1.25}, "the_kicked_atoms": {"about": "In r²SCAN, before the kick. Bonds are judged by distance, up to 1.25 times the covalent radii's sum, but none is counted between a compound's cations, and only one for an H on a non-metal. Bader's charges scatter by about 0.1 e between like atoms, and divide a bond between the host's own atoms unreliably.", "kicked_mass_Da": 19.0, "depth_of_the_F_under_the_highest_atom_Å": 0.05, "bonds_to_the_rest_Å": {"F–Si": [1.61]}, "Bader_charges_e": {"the_kicked_F": -0.84, "mean_of_the_atoms_that_hold_it": {"Si": 0.91}}, "the_slab's_gap_on_these_k_points_eV": 2.04}, "frozen_removal_energy": {"about": "The energy to take the kicked atoms far away with every atom frozen, theirs and the slab's, as single points on the r²SCAN structure. The slab and the free atoms are each neutral, and each the lowest that a few starting spins led to. The other methods start from r²SCAN's electronic states, and only rVV10 has long-range dispersion. Nothing relaxes, so it's more than a desorption energy.", "eV": {"r²SCAN": 5.64, "r²SCAN+rVV10": 5.69, "PBEsol": 6.0, "RPBE": 5.4, "HSE06": 5.52}, "the_methods": "agree that it costs energy", "spread_eV": 0.61, "spread_%_of_r²SCAN's": 10.8, "moments_in_r²SCAN_μB": {"free F": 1, "the slab that is left": 1.0}}, "trials_in_r²SCAN": [{"kick_eV": 6.861, "outcome": "the F turned back", "after_fs": 141, "steps_calculated": 64, "highest_rise_Å": 2.82, "gained_by_changes_of_spin_state_eV": 0.02, "drift_of_the_total_energy_%_of_the_kick": 0.6}, {"kick_eV": 7.238, "outcome": "F leaves", "after_fs": 83, "steps_calculated": 47, "highest_rise_Å": 3.35, "kinetic_energy_along_the_normal_eV": 0.46, "binding_that_remains_eV": 0.32, "spare_eV": 0.12, "gained_by_changes_of_spin_state_eV": 0.02, "drift_of_the_total_energy_%_of_the_kick": 0.3}, {"kick_eV": 8.197, "outcome": "F leaves", "after_fs": 53, "steps_calculated": 40, "highest_rise_Å": 3.12, "kinetic_energy_along_the_normal_eV": 1.83, "binding_that_remains_eV": 0.34, "spare_eV": 1.45, "gained_by_changes_of_spin_state_eV": 0.04, "drift_of_the_total_energy_%_of_the_kick": 0.5}], "the_slowest_flight_that_left": {"about": "In r²SCAN, after the kick of 7.238 eV. The rise, the kinetic energy and the pull are along the normal, for the centre of mass of the kicked atoms with any ligands that hung on them, less any that have broken away. Their moment is that within the PAW spheres, which hold only part of it.", "columns": ["fs", "rise_Å", "kinetic_energy_eV", "the_cell's_potential_energy_eV", "pull_back_eV_per_Å", "moment_μB"], "rows": [[6.52, 0.54, 5.75, 1.42, 3.95, 0.0], [14.16, 1.06, 3.78, 3.07, 3.32, 0.0], [23.58, 1.58, 2.26, 4.29, 2.57, 0.0], [35.4, 2.07, 1.33, 5.14, 1.4, 0.48], [49.9, 2.54, 0.82, 5.77, 0.81, 0.57], [70.04, 3.06, 0.54, 6.11, 0.4, 0.61]], "hardest_pull_eV_per_Å": 3.95, "at_a_rise_of_Å": 0.54, "as_F_comes_clear": {"angle_from_the_normal_deg": 38, "kinetic_energy_of_its_sideways_motion_eV": 0.28, "kinetic_energy_of_the_slab_eV": 0.37, "largest_move_of_an_atom_of_the_slab_Å": 0.6}}, "least_energy_of_a_particle_that_could_give_the_kick": {"about": "By the kinematics of one elastic head-on collision, from the r²SCAN threshold. They hold only for one direct hit from behind the atom, as by an electron that has crossed a thin foil, and aren't thresholds for a plasma's ions.", "an_ion_eV": {"He": 12.3, "Ne": 7.06, "Ar": 8.07, "Kr": 11.7, "Xe": 16.0}, "an_electron_keV": 57.8}, "tests_of_the_method": {"The frozen removal energy in r²SCAN on a Γ-centred 3×3 mesh": {"eV": 5.64, "difference_eV": 0.0, "difference_%": 0.0}}, "structure": {"about": "In Å, with atoms counted from 0.", "cell": [[11.531, 0.0, 0.0], [0.0, 10.872, 0.0], [0.0, 0.0, 24.2]], "symbols": ["Si", "Si", "Si", "Si", "Si", "Si", "Si", "Si", "Si", "Si", "Si", "Si", "H", "H", "H", "H", "H", "H", "H", "H", "H", "H", "H", "H", "Si", "Si", "Si", "Si", "Si", "Si", "Si", "Si", "Si", "Si", "Si", "Si", "Si", "Si", "Si", "Si", "Si", "Si", "Si", "Si", "Si", "Si", "Si", "Si", "Si", "Si", "Si", "Si", "Si", "Si", "Si", "Si", "Si", "Si", "Si", "Si", "Si", "Si", "Si", "Si", "Si", "Si", "Si", "Si", "Si", "Si", "Si", "Si", "F", "F", "F", "F", "F", "F", "F", "F", "F", "F", "F", "F"], "positions": [[9.609, 4.077, 3.214], [9.609, 9.513, 3.214], [1.922, 4.077, 3.214], [1.922, 9.513, 3.214], [5.766, 4.077, 3.214], [5.766, 9.513, 3.214], [7.687, 0.0, 3.214], [7.687, 5.436, 3.214], [0.0, 0.0, 3.214], [0.0, 5.436, 3.214], [3.844, 0.0, 3.214], [3.844, 5.436, 3.214], [9.609, 3.203, 2.0], [9.609, 8.639, 2.0], [1.922, 3.203, 2.0], [1.922, 8.639, 2.0], [5.766, 3.203, 2.0], [5.766, 8.639, 2.0], [7.687, 0.874, 2.0], [7.687, 6.31, 2.0], [0.0, 0.874, 2.0], [0.0, 6.31, 2.0], [3.844, 0.874, 2.0], [3.844, 6.31, 2.0], [0.001, 6.79, 5.128], [0.001, 1.354, 5.128], [3.845, 6.791, 5.127], [3.845, 1.355, 5.127], [7.687, 6.791, 5.127], [7.687, 1.355, 5.127], [9.609, 2.713, 5.127], [9.609, 8.149, 5.127], [1.923, 2.713, 5.128], [1.923, 8.149, 5.128], [5.766, 2.714, 5.127], [5.766, 8.15, 5.127], [1.922, 9.51, 7.049], [1.922, 4.074, 7.049], [5.766, 9.505, 7.052], [5.766, 4.069, 7.052], [9.61, 9.51, 7.047], [9.61, 4.074, 7.047], [0.001, 5.432, 7.048], [0.001, -0.004, 7.048], [3.843, 5.426, 7.042], [3.843, -0.009, 7.042], [7.689, 5.427, 7.043], [7.689, -0.009, 7.043], [3.839, 1.345, 8.962], [3.839, 6.781, 8.962], [7.694, 1.346, 8.964], [7.694, 6.782, 8.964], [0.001, 1.369, 8.959], [0.001, 6.805, 8.959], [1.928, 8.163, 8.978], [1.928, 2.727, 8.977], [5.766, 8.14, 8.972], [5.766, 2.704, 8.972], [9.605, 8.164, 8.975], [9.605, 2.728, 8.975], [5.767, 4.08, 10.891], [5.767, 9.515, 10.891], [9.618, 4.102, 10.9], [9.618, 9.538, 10.9], [1.915, 4.1, 10.903], [1.915, 9.536, 10.904], [3.85, 10.863, 10.891], [3.85, 5.427, 10.89], [7.682, 10.864, 10.893], [7.682, 5.428, 10.893], [0.001, 10.886, 10.881], [0.001, 5.45, 10.881], [3.892, 11.837, 12.174], [7.639, 11.83, 12.184], [5.768, 3.183, 12.229], [0.002, 6.399, 12.185], [9.658, 3.178, 12.218], [0.002, 11.834, 12.185], [5.768, 8.619, 12.229], [1.872, 8.619, 12.227], [1.872, 3.184, 12.227], [9.658, 8.613, 12.218], [7.639, 6.395, 12.183], [3.892, 6.401, 12.175]], "held_atoms": [0, 1, 2, 3, 4, 5, 6, 7, 8, 9, 10, 11, 12, 13, 14, 15, 16, 17, 18, 19, 20, 21, 22, 23], "kicked_atoms": [72], "direction_of_the_kick": [0, 0, 1], "moves_of_over_0.2_Å_by_the_end_of_the_trial_at_7.238_eV": {"Si 45": [0.0, 0.07, 0.22], "Si 48": [0.01, -0.07, 0.46], "Si 61": [-0.09, 0.11, 0.23], "Si 65": [0.08, 0.11, 0.21], "Si 66": [-0.01, 0.15, 0.58], "F 72": [0.01, -1.2, 3.35]}}, "run_times": ["r²SCAN relaxation in VASP (84 atoms): 973 s on 32 vCPUs (AMD EPYC).", "single point in VASP (r²SCAN), 6 runs (83 to 84 atoms): 56 to 579 s each on 32 vCPUs (AMD EPYC, Intel Xeon).", "single points of a free atom or molecule in VASP, in several spin states (r²SCAN) (1 atoms): 45 s on 16 vCPUs (AMD EPYC).", "a leg of a r²SCAN trajectory in VASP, 5 runs (84 atoms): 2,816 to 5,165 s each on 32 vCPUs (AMD EPYC, Intel Xeon).", "single points in VASP (r²SCAN, r²SCAN+rVV10, PBEsol, RPBE), 2 runs (83 to 84 atoms): 153 to 307 s each on 32 vCPUs (AMD EPYC, Intel Xeon).", "single points of a free atom or molecule in VASP, in several spin states (r²SCAN, r²SCAN+rVV10, PBEsol, RPBE) (1 atoms): 59 s on 16 vCPUs (AMD EPYC).", "r²SCAN single point in VASP, with Bader's charges by critic2 (84 atoms): 79 s on 32 vCPUs (AMD EPYC).", "single points in VASP (r²SCAN, HSE06), 2 runs (83 to 84 atoms): 1,976 to 3,377 s each on 32 vCPUs (AMD EPYC).", "single points of a free atom or molecule in VASP, in several spin states (r²SCAN, HSE06) (1 atoms): 47 s on 16 vCPUs (AMD EPYC)."]}